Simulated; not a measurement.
{"subject": "Diffusion of one Hf adatom on bare β-Si₃N₄(0001)", "series": ["Adatoms on bare β-Si₃N₄(0001), in which the adatom changes", "Hf adatoms on bare faces of compounds and semiconductors, in which the substrate changes"], "substrate": "The cell has H₁₈N₆₀Si₄₅ and one adatom, in 13.16 × 13.16 Å at 120°, and is 22.8 Å high. The slab was cut from the bulk crystal, with five atomic planes. Its lowest layers are held at the bulk's places, and their cut bonds are capped with H. Its top was annealed with the learned potential PET-MAD-S 1.6, and r²SCAN+rVV10 then chose among several forms. Its lattice constants are r²SCAN+rVV10's. This is the cleaved face, whose threefold Si and twofold N atoms have states in the gap. The crystal's own narrow channels run straight through the slab, to its held back. So a structure in which the slab's atoms have moved far can count some of that gain as binding. The clean slab was relaxed in each semilocal method, also from one random shake, which found nothing lower by over 0.02 eV.", "method": {"r²SCAN+rVV10": "Plane-wave PAW in the DFT code, with a cutoff of 510 eV (the middle of a smooth one), 2 × 2 k-points centred on Γ, Gaussian smearing of 0.01 eV extrapolated to zero, and a dipole correction. Spin is collinear, with a free moment. Each site and saddle is converged to 0.03 eV/Å on DFT's own forces, and each saddle's DFT curvature along its path is negative or nearly zero, unless a doubt says otherwise. Forces had an SCF tolerance of 1e-6 eV an atom, which is looser than the default. Each energy had the default, and the program's search for lower electronic states.", "rev-vdW-DF2": "Converged in the same way in the same cell, with a cutoff of 510 eV. Its points began at r²SCAN+rVV10's, and it had no search of its own for other sites or paths.", "PBEsol": "Converged in the same way in the same cell, with a cutoff of 510 eV. Its points began at r²SCAN+rVV10's, and it had no search of its own for other sites or paths.", "HSE06+D3(BJ)": "Single points on r²SCAN+rVV10's structures, at 510 eV, with the search for lower electronic states. D3 has its published weights, under which its coefficients can jump along a path, so the barriers are HSE06's without it. Only each route's highest saddle was repeated.", "search": "The learned potential PET-MAD-S v1.6.0, corrected to this case's 79 r²SCAN+rVV10 points, proposed the structures. From 17 unlike places it found 12 sites and traced 33 paths between sites. Exchange with the surface's atoms isn't covered. Every energy here is DFT's, but which sites a saddle joins, and the stability of each point in other directions, rest on that corrected potential. Routes that stop at a minimum beneath the surface weren't sought.", "left_out": "The energies have no zero-point or thermal part, and no spin–orbit coupling. The cell is neutral, and the surface has no defects but those named."}, "known_errors": ["Against 87 measured barriers on flat faces, mostly of metals, r²SCAN+rVV10's median error is 26% (0.08 eV), more often too high than too low, which misses our mark of 20%. Between cases that share an adatom or a substrate and differ by over 0.1 eV, it has the right order in 169 of 186 pairs, with a mean error of 47% of the mean difference. The measurements have errors too, and those of different laboratories sometimes differ severalfold. Only 9 of them aren't on metals (Ge(001), Si(001), TiO2(110), graphene), and there the median error is 31% (0.09 eV), or 26% in PBEsol.", "Against 26 measured adsorption energies of metal atoms, nearly all on metals, r²SCAN+rVV10's median error is 26% (0.53 eV; always guessing the measured median gives 15%), and it binds too strongly in 21. That misses our mark of 10%.", "A harder search from other starts, begun on another potential, was made for 19 random cases of this sort (4 slower ones, on the less symmetric faces above all, had not ended, and may do worse). It changed 1 of 18 barriers by over 0.03 eV (+0.12 eV), and 3 more had a value in only one of the searches. Rearranged structures are only met by chance, and it met one over 0.1 eV below the usual search's lowest in 4 of those cases. In one its lowest site was 0.1 eV (3%) lower.", "Thicker or wider slabs of this sort weren't tried with an adatom."], "meanings": "An adsorption energy is from the clean slab and the free atom, and is negative where the atom binds. A barrier for hopping is the highest saddle on the lowest route that was found from the adatom's lowest site to a copy of it, less that site's energy. A structure counts as rearranged, and not as a site, if an atom of the slab has left its place, or if the adatom lies over 2 Å below where it would touch the slab from above (by covalent radii).", "doubts": ["Some of these results are doubtful; see the notes after them."], "energies_eV": {"barrier for hopping, in the easiest direction": {"r²SCAN+rVV10": 2.561, "rev-vdW-DF2": 2.427, "PBEsol": 2.743, "HSE06": 2.676}, "adsorption energy": {"r²SCAN+rVV10": -8.329, "rev-vdW-DF2": -8.175, "PBEsol": -8.746, "HSE06+D3(BJ)": -8.417}, "adsorption energy in the rearranged structure": {"r²SCAN+rVV10": -9.876}}, "agreement_between_methods": ["The barrier for hopping spans 0.316 eV among these 4 methods, or 12% of their mean size.", "The adsorption energy spans 0.571 eV among these 4 methods, or 7% of their mean size.", "They agree on the sign of each energy that more than one of them gives."], "routes_in_r²SCAN+rVV10": {"barrier for hopping, in the easiest direction": "Routes of this height span the whole plane. On the corrected potential one of them has 7 moves, of 3.3, 0.8, 0.1, 0.5, 0.8, 3.3 and 0.5 Å, and advances by (6.6, -3.8) Å. A move of under 0.3 Å is the surface's own rearrangement, such as a dimer's flip."}, "sites_and_saddles_in_r²SCAN+rVV10": {"lowest site": {"nearest_neighbours_A": "1 N at 2.01, 1 N at 2.18, 1 N at 2.30, 1 Si at 2.57, 1 Si at 2.59", "height_over_the_clean_slab's_outermost_atom_A": 0.54, "most_displaced_atom_of_the_slab": "N, by 0.56 Å", "adatom's_Bader_charge_e": 2.09, "adatom's_Hirshfeld_moment_muB": 0.0, "highest_filled_and_lowest_empty_level_at_the_sampled_k_points_from_the_vacuum_eV": {"r²SCAN+rVV10": [-4.92, -3.5], "HSE06+D3(BJ)": [-5.27, -3.24]}, "atoms_around_the_adatom_A": "Hf 0.00 0.00 0.00; N -0.09 1.77 -0.93; N -1.43 -1.39 -0.89; N 1.80 -1.17 -0.83; Si 1.66 1.85 -0.67; Si -2.50 0.00 -0.67; Si 1.36 -2.73 -1.09; Si -1.14 2.10 -2.25; N -2.27 0.79 -2.28; N 2.15 1.19 -2.27; Si 2.68 -0.43 -2.19; Si -1.41 -2.47 -2.22; N 0.28 -2.89 -2.35"}, "saddle of the hop": {"energy_over_the_lowest_site_eV": 2.561, "nearest_neighbours_A": "1 N at 1.89", "height_over_the_clean_slab's_outermost_atom_A": 1.27, "most_displaced_atom_of_the_slab": "Si, by 0.39 Å", "adatom's_Bader_charge_e": 1.37, "adatom's_Hirshfeld_moment_muB": 0.65, "highest_filled_and_lowest_empty_level_at_the_sampled_k_points_from_the_vacuum_eV": {"r²SCAN+rVV10": [-4.97, -3.65], "HSE06+D3(BJ)": [-5.24, -3.4]}, "adatom's_rough_share_of_the_motion_along_the_path": 0.91, "atoms_around_the_adatom_A": "Hf 0.00 0.00 0.00; N -0.05 -1.05 -1.57; Si -0.94 2.04 -1.49; Si -1.19 -2.39 -1.43; Si 0.41 -0.21 -3.04; N -0.31 1.34 -3.01; N 2.27 2.27 -1.46; N 2.11 -0.06 -2.96; N -2.56 2.25 -1.50; N -0.15 3.69 -1.26; N -0.11 -3.83 -1.27"}, "other site 1": {"energy_over_the_lowest_site_eV": 0.742, "nearest_neighbours_A": "1 N at 2.07, 1 N at 2.08, 1 N at 2.30, 1 Si at 2.63, 1 Si at 2.68", "height_over_the_clean_slab's_outermost_atom_A": 0.52, "most_displaced_atom_of_the_slab": "Si, by 0.37 Å", "adatom's_Bader_charge_e": 1.95, "adatom's_Hirshfeld_moment_muB": 0.0, "highest_filled_and_lowest_empty_level_at_the_sampled_k_points_from_the_vacuum_eV": {"r²SCAN+rVV10": [-4.76, -3.87]}, "atoms_around_the_adatom_A": "Hf 0.00 0.00 0.00; N 0.98 1.67 -0.73; N -1.20 -1.52 -0.76; N 0.84 -0.57 -2.06; Si -0.92 -0.82 -2.33; Si -2.07 1.54 -0.71; N -1.51 0.78 -2.28; Si 1.58 1.03 -2.21; Si 0.43 3.36 -0.68; N 2.80 -1.94 -0.71; N -1.33 3.18 -0.57; Si 1.91 -2.01 -2.14; Si -2.33 -2.85 -0.68; N 3.29 0.78 -2.23; N 0.81 -3.34 -2.25; N -3.71 1.68 -0.74"}, "rearranged structure": {"energy_over_the_lowest_site_eV": -1.547, "nearest_neighbours_A": "1 N at 1.97, 1 N at 2.05, 1 N at 2.20", "height_over_the_clean_slab's_outermost_atom_A": 0.08, "most_displaced_atom_of_the_slab": "Si, by 2.83 Å, with its neighbours 1 N at 1.74, 1 Si at 2.37, 1 Hf at 2.76 Å", "adatom's_Bader_charge_e": 2.38, "adatom's_Hirshfeld_moment_muB": 0.0, "highest_filled_and_lowest_empty_level_at_the_sampled_k_points_from_the_vacuum_eV": {"r²SCAN+rVV10": [-5.58, -3.43]}, "atoms_around_the_adatom_A": "Hf 0.00 0.00 0.00; N 0.25 -0.37 -1.92; N -1.97 0.43 -0.37; N 0.38 2.17 0.07; N 0.31 -2.47 -0.30; N 2.49 0.58 -0.34; Si -2.54 -0.57 0.93; Si 0.94 -1.94 -1.84; Si 1.97 2.12 -0.52; Si -0.28 0.51 -3.26; Si -2.97 0.69 -1.77; N 2.64 -1.75 -1.77; Si -0.39 3.57 -0.51; Si 3.25 -0.15 -1.70; N 0.43 2.10 -3.20; N -2.00 0.69 -3.24; Si -0.43 -3.91 -0.53; N -1.54 3.41 -1.77"}}, "clean_surface": {"band_edges_on_a_Γ_centred_3x3_mesh_from_the_vacuum_eV": {"r²SCAN+rVV10": [-6.19, -3.34], "HSE06+D3(BJ)": [-6.75, -3.02]}, "the_same_at_the_k_points_of_the_adatom's_runs,_which_can_miss_the_edges": {"r²SCAN+rVV10": [-6.19, -3.35], "HSE06+D3(BJ)": [-6.75, -3.03]}}, "free_atom": {"moment_muB": {"r²SCAN+rVV10": 2.0, "rev-vdW-DF2": 2.0, "PBEsol": 2.0, "HSE06+D3(BJ)": 2.0}}, "notes_on_the_results": {"doubts": ["r²SCAN+rVV10 converged on a lower minimum than the one given, which the search's last paths don't include, so it may have missed a lower site.", "The search met a structure in which the atom has gone beneath the surface, or displaced or reacted with its atoms, and which is 1.55 eV lower in r²SCAN+rVV10. So any barriers are those of a metastable adatom, and the barrier to that structure, which wasn't calculated, may be lower.", "In r²SCAN+rVV10 a path between sites that is lower than the hop leads down into a rearranged structure, on the corrected potential. It wasn't counted as a hop, so the atom may well sink or react before it hops, and no rates are given."]}, "run_times": ["r²SCAN+rVV10 relaxation of a clean slab (123 atoms): 97 s on 16 vCPUs (AMD EPYC).", "search for sites and paths on the learned potential PET-MAD-S v1.6.0 (124 atoms): 3,169 s on 16 vCPUs (AMD EPYC).", "r²SCAN+rVV10 single points that steer the search in the DFT code, 9 runs (124 atoms): 116 to 786 s each on 16 vCPUs (AMD EPYC, AMD EPYC 9755, Intel Xeon).", "search for sites and paths on the learned potential PET-MAD-S v1.6.0, corrected to the DFT points so far, 7 runs (124 atoms): 4,410 to 15,619 s each on 16 vCPUs (AMD EPYC, Intel Xeon).", "r²SCAN+rVV10 single points that steer the search in the DFT code (124 atoms): 13 s on one H100.", "r²SCAN+rVV10 points that settle a minimum, and its search for lower states, in the DFT code, 8 runs (124 atoms): 34 to 119 s each on one H100.", "r²SCAN+rVV10 points that settle a saddle, and its search for lower states, in the DFT code (124 atoms): 118 s on one H100.", "r²SCAN+rVV10 single point of a clean slab, with the search for lower states, in the DFT code (123 atoms): 93 s on 16 vCPUs (AMD EPYC).", "r²SCAN+rVV10 states of a free atom in the DFT code (1 atoms): 101 s on 8 vCPUs (AMD EPYC).", "r²SCAN+rVV10 single point of a clean slab, for its band edges, in the DFT code (123 atoms): 9 s on one H200.", "r²SCAN+rVV10 single points for the adatom's vibrations in the DFT code, 2 runs (124 atoms): 17 to 28 s each on one H100.", "rev-vdW-DF2 relaxation of a clean slab, 2 runs (123 atoms): 43 to 146 s each on 16 vCPUs (AMD EPYC).", "rev-vdW-DF2 single point of a clean slab, with the search for lower states, in the DFT code (123 atoms): 86 s on 16 vCPUs (AMD EPYC).", "rev-vdW-DF2 states of a free atom in the DFT code (1 atoms): 42 s on 8 vCPUs (AMD EPYC).", "rev-vdW-DF2 points that settle a saddle, and its search for lower states, in the DFT code (124 atoms): 52 s on one H100.", "rev-vdW-DF2 points that settle a minimum, and its search for lower states, in the DFT code (124 atoms): 39 s on one H100.", "PBEsol relaxation of a clean slab, 2 runs (123 atoms): 29 to 96 s each on 16 vCPUs (AMD EPYC).", "PBEsol single point of a clean slab, with the search for lower states, in the DFT code (123 atoms): 79 s on 16 vCPUs (AMD EPYC).", "PBEsol states of a free atom in the DFT code (1 atoms): 37 s on 8 vCPUs (AMD EPYC).", "PBEsol points that settle a saddle, and its search for lower states, in the DFT code (124 atoms): 78 s on one H100.", "PBEsol points that settle a minimum, and its search for lower states, in the DFT code (124 atoms): 37 s on one H100.", "HSE06+D3(BJ) single point of a clean slab, with the search for lower states, in the DFT code (123 atoms): 34 s on one H100.", "HSE06+D3(BJ) states of a free atom in the DFT code (1 atoms): 104 s on 8 vCPUs (AMD EPYC).", "HSE06+D3(BJ) single point of a clean slab, for its band edges, in the DFT code (123 atoms): 9 s on one H100.", "HSE06+D3(BJ) single points, with the search for lower states, in the DFT code (124 atoms): 73 s on one H100."]}